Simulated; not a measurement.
{"formula": "NbV4Ni4P4", "space_group": "I4/m", "property": "orbital make-up of the electronic states", "method": {"name": "r²SCAN, with Löwdin's projections of the states", "program": "our DFT code", "known_error": "In our tests on 61 crystals, our DFT code and VASP agreed within 0.05 eV on a centre and 1 point on a share nine times in ten, but another choice of orbitals often changes a share by 10 to 60% of itself, and typically moves a centre by 0.1 eV, or by 0.3 for an early metal's d and 0.7 for a metal's p."}, "notes": ["Our DFT code projects the states on free atoms' orbitals, made orthogonal by Löwdin's method, and our own script averages over energy, so counts and shares are approximate.", "A shell's centre is the mean energy of the middle 80% of its filled states, over all its element's atoms, and its marks are the means around their 10% and 90% points. Its count includes its share of the bonds, so a formally empty shell has one too.", "Energies are from the Fermi level, and states are counted down to −12 eV, or −17 for Nb 4d, V 3d and P 3p. A shell may have gaps between its marks, so its centre is a mean and needn't be a level. Weight in a distant band can pull a mark far out, and the centre too.", "Densities of states are of both spins, and are converged to about 5%, except beside narrow peaks and in dips. Those at the Fermi level are averaged over about 0.1 eV, so beside a steep edge they take in its tail.", "The rest of the states lies in shells that aren't named, such as most elements' outer s, or in no orbital, as between the atoms. Most metals' empty p shells aren't projected on, so their neighbours' counts and shares take in part of that weight."], "caution": "The crystal's structure or ground state is in some doubt; see the notes after the results.", "structure": {"cell": {"a": 9.611, "c": 3.394}, "sites": [["Nb", "2a", 0, 0, 0], ["V", "8h", 0.3057, 0.3703, 0], ["Ni", "8h", 0.1089, 0.588, 0], ["P", "8h", 0.0618, 0.2552, 0]], "relaxed_in": "r²SCAN", "starting_structure": "a calculated one, made by putting other elements into a structure from the Materials Project or the Crystallography Open Database and relaxing it with the learned potential PET-OMat"}, "values": {"filled_shells": {"Nb 4d": {"electrons_per_atom": 4.5, "centre_eV": -2.95, "lower_mark_eV": -7.4, "upper_mark_eV": -1.1}, "V 3d": {"electrons_per_atom": 4.1, "centre_eV": -2.2, "lower_mark_eV": -5.7, "upper_mark_eV": -0.4}, "Ni 3d": {"electrons_per_atom": 8.8, "centre_eV": -2.5, "lower_mark_eV": -4.8, "upper_mark_eV": -0.8}, "P 3p": {"electrons_per_atom": 3.8, "centre_eV": -5.51, "lower_mark_eV": -7.3, "upper_mark_eV": -2.6}}, "states_at_the_fermi_level_per_eV_per_atom": 0.53, "mean_states_per_eV_per_atom_in_ranges_from_the_fermi_level": {"−1.5 to 0 eV": 0.85, "−0.3 to 0 eV": 0.63, "0 to 0.3 eV": 0.53, "0 to 1.5 eV": 0.79}, "shares_at_the_fermi_level_percent": {"V 3d": 58, "Ni 3d": 28, "P 3p": 5, "Nb 4d": 4, "the rest": 5}, "states_at_the_fermi_level_per_eV_per_atom_of_its_element": {"Nb 4d": 0.26, "V 3d": 0.99, "Ni 3d": 0.48, "P 3p": 0.088}}, "ground_state": {"method": "r²SCAN", "program": "our DFT code", "energy_above_hull_meV_per_atom": 48, "magnetic_order": "antiferromagnetic", "kind_of_order_is_decided_in_this_method": false}, "notes_on_the_results": {"notes": ["Within 1.5 eV of the Fermi level the density of states, per eV and atom and averaged over about 0.1 eV, is highest (1.17) at +0.95 eV. Within 1.5 eV of the Fermi level it is lowest (0.51) at −0.05 eV.", "The remaining notes are on the crystal's structure and ground state.", "The magnetic order is undecided, since the lowest states are too close to rank with confidence. Only some starts reach its moments, and DFT often gives such a metal moments that the real one lacks, so this one's may not be real."]}, "run_times": {"this_property": ["Our DFT code, r²SCAN single point with density of states (13 atoms, 11×11×11 k-mesh, 20×20×20 k-mesh for the density of states, spin-polarised): 17 min on 16 vCPUs (AMD EPYC)."]}}